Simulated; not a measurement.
{"material": "amorphous Ga₅₁Si₃₀W₁₉ oxide", "nominal_atomic_percent": {"Ga": 17.38, "O": 65.93, "Si": 10.22, "W": 6.47}, "how_its_cells_were_made": "The learned potential PET-MAD-S 1.6 cooled 6 melts of about 101 atoms (starting temperature 3500 to 4100 K) at 77 to 91 K/ps, with its pressure corrected to DFT's, to 45% of their starting temperature, and then to 300 K in a few ps. VASP, in r²SCAN+rVV10 without spin, then relaxed each glass's atoms and volume at 0 K. Springs kept the hot anions from pairing. So fast a quench leaves more disorder than a real glass has, and the composition may really crystallise or unmix.", "cell": "Number 5 of 6. One cell's values scatter about the glass's.", "atoms_in_the_cell": {"Ga": 16, "O": 65, "Si": 10, "W": 7}, "structure": {"method": "A learned potential's quench, last relaxed in r²SCAN+rVV10 by our DFT code.", "cubic_cell_side_angstrom": 11.284, "positions_angstrom": {"Ga": [[10.92, 6.02, 2.47], [6.24, 8.62, 1.08], [4.71, 7.78, 3.52], [3.6, 0.55, 7.54], [9.93, 2.78, 9.33], [9.89, 8.88, 0.62], [4.45, 9.67, 5.57], [8.77, 8.1, 6.45], [8.5, 6.69, 1.45], [10.97, 2.55, 2.8], [3.27, 1.66, 3.11], [8.83, 4.79, 4.02], [10.34, 3.25, 6.53], [5.73, 6.81, 6.77], [1.06, 7.44, 10.34], [8.33, 5.13, 7.55]], "O": [[7.68, 5.35, 0.58], [3.14, 8.72, 4.17], [10.33, 7.13, 5.96], [0.33, 4.61, 6.96], [2.61, 4.45, 5.31], [3.74, 2.28, 6.61], [9.03, 6.41, 3.2], [0.99, 5.08, 1.46], [5.69, 10.33, 1.07], [4.4, 3.06, 3.67], [7.83, 9.05, 5.31], [11.02, 2.28, 5.12], [1.84, 5.71, 10.35], [9.08, 10.24, 10.25], [5.33, 0.55, 7.98], [10.31, 6.98, 0.98], [3.08, 10.21, 0.9], [4.26, 7.94, 1.67], [8.1, 8.38, 0.94], [4.11, 1.22, 1.63], [10.86, 4.13, 10.25], [9.83, 6.07, 8.3], [10.35, 4.27, 3.05], [2.2, 0.94, 8.65], [4.73, 5.91, 3.63], [9.43, 8.98, 7.9], [7.58, 6.65, 6.74], [5.2, 4.98, 6.45], [2.84, 0.55, 4.52], [6.44, 8.4, 3.05], [10.81, 8.58, 10.26], [0.41, 2.48, 0.97], [9.59, 1.43, 2.75], [1.48, 2.24, 3.34], [9.03, 4.44, 5.77], [8.99, 3.43, 7.94], [3.66, 8.36, 10.36], [6.54, 3.24, 10.58], [4.99, 7.31, 8.32], [4.56, 0.39, 10.47], [8.05, 0.34, 0.95], [2.56, 3.42, 10.62], [0.95, 7.32, 8.5], [7.12, 4.22, 3.49], [10.2, 10.28, 1.67], [0.56, 9.22, 5.4], [11.22, 10.77, 8.81], [5.82, 9.6, 9.38], [7.15, 0.58, 9.75], [5.08, 7.89, 5.46], [0.75, 7.09, 3.44], [9.5, 1.57, 10.5], [5.27, 4.52, 1.28], [2.88, 4.57, 8.2], [11.12, 2.06, 8.06], [1.73, 6.83, 6.12], [1.67, 8.01, 0.65], [8.06, 10.6, 3.28], [0.87, 0.3, 6.52], [4.55, 5.17, 10.13], [7.15, 5.32, 9.05], [0.19, 11.08, 3.83], [3.34, 10.21, 6.8], [5.69, 10.43, 4.51], [6.02, 7.42, 10.86]], "Si": [[3.16, 8.61, 0.64], [0.73, 0.69, 8.1], [7.04, 9.64, 4.06], [10.13, 9.64, 9.16], [3.05, 4.79, 9.8], [5.14, 8.15, 9.67], [4.38, 11.2, 0.73], [8.42, 0.41, 10.69], [5.71, 11.23, 9.4], [9.05, 0.02, 2.21]], "W": [[1.54, 7.98, 4.78], [6.39, 4.92, 10.62], [5.4, 4.39, 3.01], [0.94, 3.92, 0.12], [0.0, 6.34, 7.3], [3.64, 4.05, 6.6], [1.03, 0.89, 4.8]]}}, "density": {"method": "The volume that VASP's r²SCAN+rVV10 gave after the learned potential's quench.", "known_error": "It was 4% from the measured density (root mean square) in 45 oxide glasses and dense films.", "g_per_cm3": 4.3}, "thermal_conductivity": {"method": "Calculated by the harmonic theory of Allen and Feldman, in r²SCAN+rVV10 without spin, by our plane-wave PAW DFT code. That relaxed the cell's atoms again at its volume, to 0.003 eV/Å, and found its force constants by perturbation theory, at 500 eV and Γ. They were interpolated to 4×4×4 wavevectors, with the long-ranged forces of the Born charges. A mode's diffusivity sums its couplings to the others by the heat flux, and we gave that sum's delta function a Gaussian's standard deviation of 1.2 meV, which is four spacings of the lower half of the modes. The modes have Bose–Einstein statistics, and the structure is frozen at every temperature. Anharmonicity, the long free paths of sound waves, any electrons' heat and a film's interfaces are left out.", "known_error": "It usually reads low, and it failed its check on films. For about 55 bulk oxide glasses at room temperature, it gave a median 0.8 of the measured value, and 0.65 to 1.1 for eight in ten. About a quarter of those were measured as diffusivities, which we multiplied by our own heat capacities. For 19 oxide and nitride films the median was 0.8 too, but that range was 0.5 to 1.6, and it predicted the changes between one laboratory's films no better than assuming none. In–Zn and In–Ga–Zn oxides read 0.45 to 0.75, and no oxide of Hf or Zr could be checked. Other temperatures are nearly unchecked, and the cold values can be much lower still, as Si₃N₄'s was at 100 K.", "at_300_k_w_per_m_k": 0.577, "along_x_y_and_z_at_300_k_w_per_m_k": [0.556, 0.55, 0.626], "by_temperature_w_per_m_k": {"100 K": 0.353, "150 K": 0.449, "200 K": 0.508, "250 K": 0.548, "300 K": 0.577, "400 K": 0.617, "500 K": 0.641, "600 K": 0.657}}, "dielectric_response": {"method": "Perturbation theory in r²SCAN+rVV10 by our DFT code, on a shifted 2×2×2 mesh, with the ions' part from the harmonic modes at Γ. One soft mode can dominate that part in a cell.", "known_error": "These weren't themselves checked against measurements. In 356 oxide cells both constants were a median 2% above those of a method in VASP, whose static constant erred by about 25% against measured oxides. That one was 1.6 to 1.8 times too high for five of nine films with much La or Zr, and only 0.4 to 0.6 of the four highest measured constants, those of Nb₂O₅, SrTa₂O₆, LaLuO₃ and a bismuth borate.", "electronic_dielectric_constant": 2.86, "static_dielectric_constant": 7.53, "mean_born_charges_e": {"Ga": 2.99, "O": -1.73, "Si": 3.42, "W": 4.34}}, "run_times": ["r²SCAN+rVV10 relaxation, perturbation theory with a field and Allen–Feldman sums in our DFT code (98 atoms): 549 s on 16 vCPUs (AMD EPYC)."]}